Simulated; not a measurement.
{"property": "binding of a point defect to a dislocation", "host": "Ge", "host_structure": "diamond-cubic", "dislocation": "30° Shockley partial", "burgers_vector": "1/6⟨112⟩, 2.32 Å long", "line": "⟨110⟩", "glide_plane": "{111}", "form": "glide set, with its core atoms paired along the line", "defect": "Ge vacancy", "series": ["Substitutes for Ge, and its vacancy, at the 30° Shockley partial in Ge, by defect", "Ge vacancy at the dislocations of Ge, by dislocation", "A vacancy at the 30° Shockley partial in diamond-cubic elements, by host"], "definition": "The defect's energy in the perfect crystal less that at its best place found at the core, each over the same cell without it, so that a positive value means attraction. The defect is defined by the atoms added and removed, and may take any shape. The main value has the Fermi level at the middle of each method's own gap, and on each side the charge that HSE06 makes stable there, among those found. The cores' own bands keep their filling.", "cell": "A periodic cell of 576 atoms, 16.1 Å long along the line, has two straight dislocations of opposite sign, joined by a ribbon of intrinsic stacking fault. Each lies 19 Å from the nearest other, and the cell was strained to cancel its mean stress, except along the line. One dislocation takes the defect.", "method": "Plane-wave PAW DFT in our DFT code, at 0 K, with no vibrations or spin–orbit coupling. Every run has a cutoff of 330 eV (the middle of its fade, and below the program's default for many elements), with our DFT code's larger frozen core for Ge, and Gaussian smearing of 0.01 eV. r²SCAN relaxed the structures, at its own lattice. The values in HSE06 and a dielectric-dependent r²SCAN hybrid (5.6% exact exchange, which is 1/ε∞ in r²SCAN) are single points on those. Each supercell's energy follows our DFT code's search for lower electronic states, magnetic ones included. The reference is a perfect supercell of 576 atoms with the same length along the line. Forces are under 0.02 eV/Å, at the k-point (¼, ¼, ¼). Charged cells have Kumagai and Oba's correction, with r²SCAN's static permittivity (a mean of 17.7), and the two cells are aligned by the potential at the atoms farthest from the cores. A charge counts only where our own test finds its carriers bound to the defect, and not spread through the cell or along a core. A carrier that only a hybrid's own relaxation would trap is missed.", "search": "At the core the learned potential PET-MAD made 79 relaxations, from unlike sites and from random leaps. At each charge of the main search another learned potential relaxed 59 starts. DFT relaxed 13 structures: the lowest of those and some sites picked for their strain or bonding, and at other charges its own lowest. The perfect crystal was searched likewise, with 5 in DFT.", "known_errors": "This kind of calculation missed its small check against measurements. In Si, r²SCAN binds neutral O 44% and neutral B 90% more strongly than measured, and neutral Au 53% more weakly, though measurements average over sites. A weaker check of sites, mostly against images of nitride alloys, passed with 9 of 10: in eight cases in GaN, AlN and diamond (four from one experiment) r²SCAN puts the solute on the observed side of the core, as its size alone would, and in GaN it picks the dislocation that gathers more Al, but not the one that gathers more Mg. Binding energies in other hosts, and the charge levels, are unchecked. In 15 repeats, a cell with 1.8 times the atoms changed r²SCAN's binding by 0.025 eV (3%) on average, and by up to 0.08 eV (20%) for a charged dopant in GaAs. In 5, a longer line changed it by 0.016 eV (1%) on average. In 29 random cases, two searches from different seeds, one twice as wide and neither with exchanges of atoms, gave main values within 0.05 eV in 25. For a vacancy and an interstitial in SiC they differed by 0.6 and 0.7 eV (19 and 66%). In 6 cases the energy at some charge differed by over 0.1 eV, so the other charges and the levels are less sure. On 67 bindings in 14 semiconductors, r²SCAN in VASP differed by 0.024 eV (2%) on average, and at most by 0.18 eV (43%), for Cu in InP. That leaves out five in which VASP ended in another spin state, and those in which it gave no value. In 58 tests of r²SCAN, PBEsol and RPBE on small cells, these settings gave forces within 0.5% of those at 600 eV with the default cores.", "doubts": ["Some of these results are doubtful; see the notes after them."], "charge": {"at_the_core": -1, "in_the_perfect_crystal": -2}, "binding_energy_eV": {"r²SCAN": 1.25, "HSE06": 1.33, "dielectric-dependent r²SCAN hybrid": 1.33}, "agreement": "All find attraction. They span 0.08 eV, or 6% of their mean size.", "by_charge": {"+2": {"r²SCAN at the core": "leaves holes in a band", "r²SCAN in the perfect crystal": "not calculated"}, "0": {"r²SCAN at the core": "4 Ge at 2.18–2.36 Å from the defect's middle, 0.0 μB", "r²SCAN in the perfect crystal": "4 Ge at 2.08–2.11 Å from the defect's middle, 0.0 μB", "binding_eV": {"r²SCAN": 1.24, "HSE06": 1.46}}, "−1": {"r²SCAN at the core": "4 Ge at 2.13–2.35 Å from the defect's middle, 1.0 μB", "r²SCAN in the perfect crystal": "4 Ge at 2.06–2.09 Å from the defect's middle, 1.0 μB", "binding_eV": {"r²SCAN": 1.22, "HSE06": 1.38}}, "−2": {"r²SCAN at the core": "4 Ge at 2.07–2.33 Å from the defect's middle, 0.0 μB", "r²SCAN in the perfect crystal": "4 Ge at 2.03–2.04 Å from the defect's middle, 0.0 μB", "binding_eV": {"r²SCAN": 1.11, "HSE06": 1.22}}, "−3": {"r²SCAN at the core": "not calculated", "r²SCAN in the perfect crystal": "4 Ge at 1.99–2.00 Å from the defect's middle, 1.0 μB, and metastable, as freeing carriers to a band gains 0.06 eV"}}, "charge_levels": {"about": "Transitions between the charges that count, in eV above the perfect crystal's valence edge, so with no shallow, hydrogen-like ones. HSE06 has only the charges that r²SCAN makes stable in or near its gap, at the core or in the crystal. The core's are given only within the window in which the clean core stays neutral, as judged by the clean array's bands and by opening a bond to trap two carriers.", "r²SCAN": {"crystal's_gap": 0.34, "in_the_perfect_crystal": {"0/−1": 0.12, "−1/−2": 0.2}, "window": [0.09, 0.23], "at_the_core": {"0/−1": 0.15}, "binding_eV_with_the_Fermi_level_at_the_window's_ends": [1.24, 1.19]}, "HSE06": {"crystal's_gap": 0.77, "in_the_perfect_crystal": {"0/−1": 0.23, "−1/−2": 0.34, "−2/−3": 0.56}, "window": [0.11, 0.61], "at_the_core": {"0/−1": 0.31, "−1/−2": 0.49}, "binding_eV_with_the_Fermi_level_at_the_window's_ends": [1.46, 1.17]}}, "by_place": {"about": "r²SCAN's binding at each unlike place that it relaxed, with the charge 0 there and in the perfect crystal. A vacancy that hopped has no volume here.", "columns": ["x from the core's middle (Å)", "y", "the clean site's volume (% over the crystal's)", "nearest atoms", "binding (eV)"], "rows": [[2.1, -0.1, 8.5, "4 Ge at 2.18–2.36 Å from the defect's middle", 1.24], [0.1, 1.0, null, "4 Ge at 1.89–2.47 Å from the defect's middle", 1.12], [0.1, 1.0, 1.7, "4 Ge at 1.89–2.48 Å from the defect's middle", 1.12], [0.1, 1.0, null, "4 Ge at 1.88–2.52 Å from the defect's middle", 1.04], [0.1, 1.0, 2.3, "4 Ge at 1.88–2.52 Å from the defect's middle", 1.04], [11.2, -9.2, 0.1, "4 Ge at 2.05–2.10 Å from the defect's middle", 0.1, "between the dislocations"]]}, "structures_in_r²SCAN": {"about": "Of the main states. Atoms are given in Å from the middle of the defect, with z along the line, and at the core y normal to {111}. The crystal's nearest neighbours are 2.46 Å apart.", "clean_core": {"period_ang": 8.03, "in_8.03_ang_of_line": {"rings_of_3_4_5_or_7_atoms": {"5": 3}, "atoms_without_their_four_usual_neighbours": {}}, "shortest_and_longest_bonds_ang": {"Ge–Ge": [2.41, 2.57]}, "least_and_greatest_bond_angle_deg": [90, 126]}, "at_the_core": {"ang_from_the_core's_middle": 2.1, "side": "level with its middle", "clean_site's_Voronoi_volume_percent_over_the_crystal's": 8.5, "clean_site's_neighbours": {"Ge": 4}, "electron's_potential_energy_at_the_clean_site_over_the_far_atoms'_eV": -0.02, "nearest_atoms": "4 Ge at 2.13–2.35 Å from the defect's middle", "ang_off_its_site": 0.0, "host_atoms_that_moved_over_0.3_bonds": 0, "moment_added_to_the_cell_muB": 1.0, "charge_correction_eV": 0.04, "atoms": ["Ge 1.05 0.51 -1.78", "Ge -0.17 -2.09 -0.68", "Ge 0.99 0.90 1.92", "Ge -1.66 1.03 1.31", "Ge 0.92 -3.16 1.37", "Ge 3.35 0.00 1.71", "Ge 1.37 3.10 -1.83", "Ge -1.93 3.33 0.44", "Ge -3.88 0.00 0.71", "Ge 0.16 -0.03 4.03", "Ge 3.42 -0.05 -2.20", "Ge 0.24 -0.08 -4.07", "Ge -2.50 -3.16 -0.95", "Ge 0.33 4.18 0.16", "Ge 1.40 3.32 2.17", "Ge -0.17 -2.44 3.48", "Ge 0.95 -3.33 -2.51", "Ge 3.29 -2.48 1.56"]}, "in_the_perfect_crystal": {"nearest_atoms": "4 Ge at 2.03–2.04 Å from the defect's middle", "moment_added_to_the_cell_muB": 0.0, "charge_correction_eV": 0.17, "atoms": ["Ge 1.86 0.80 -0.02", "Ge -0.86 0.61 -1.73", "Ge -0.13 -2.03 -0.02", "Ge -0.87 0.62 1.73", "Ge 3.34 0.05 1.90", "Ge 1.07 -3.17 1.90", "Ge -3.31 0.00 -1.96", "Ge -1.10 3.12 -1.96", "Ge -3.31 0.01 1.99", "Ge 3.36 0.05 -1.91", "Ge -1.11 3.13 1.99", "Ge 1.07 -3.19 -1.91", "Ge -0.02 0.01 -3.98", "Ge -0.03 0.02 3.98", "Ge 2.33 3.23 0.00", "Ge -2.27 -3.28 0.00"]}}, "notes_on_the_results": {"doubts": ["Our DFT code warned of gap_may_close in HSE06 and the dielectric-dependent r²SCAN hybrid."]}, "run_times": ["r²SCAN relaxation of the host alone in the dipole's cell, with a search for lower electronic states, in our DFT code (576 atoms): 397 s on 32 vCPUs (AMD EPYC).", "a search of a defect's sites and shapes, with the learned potential PET-MAD, 2 runs (576 atoms): 245 to 287 s each on 16 vCPUs (AMD EPYC).", "r²SCAN relaxation of the defect in the dipole's cell, with a search for lower electronic states, in our DFT code, 13 runs (575 atoms): 468 to 1,192 s each on 32 vCPUs (AMD EPYC).", "relaxations with a learned potential, and not DFT, 9 runs (575 atoms): 3 to 15 s each on one shared H100.", "HSE06 single point of the defect in the dipole's cell, with a search for lower electronic states, in our DFT code, 3 runs (575 atoms): 46 to 50 s each on one H200.", "HSE06 single point of the host alone in the dipole's cell, with a search for lower electronic states, in our DFT code (576 atoms): 48 s on one H200.", "r²SCAN relaxation of carriers that the clean core traps, in the dipole's cell, with a search for lower electronic states, in our DFT code, 2 runs (576 atoms): 408 to 462 s each on 32 vCPUs (AMD EPYC).", "dielectric-dependent r²SCAN hybrid single point of the defect in the dipole's cell, with a search for lower electronic states, in our DFT code (575 atoms): 58 s on one H200.", "dielectric-dependent r²SCAN hybrid single point of the host alone in the dipole's cell, with a search for lower electronic states, in our DFT code (576 atoms): 66 s on one H200.", "r²SCAN relaxation of the host alone in the perfect supercell, with a search for lower electronic states, in our DFT code (576 atoms): 359 s on 32 vCPUs (AMD EPYC).", "r²SCAN relaxation of the defect in the perfect supercell, with a search for lower electronic states, in our DFT code, 5 runs (575 atoms): 637 to 1,338 s each on 32 vCPUs (AMD EPYC).", "HSE06 single point of the defect in the perfect supercell, with a search for lower electronic states, in our DFT code, 2 runs (575 atoms): 51 to 53 s each on one H100.", "HSE06 single point of the host alone in the perfect supercell, with a search for lower electronic states, in our DFT code (576 atoms): 46 s on one H200.", "HSE06 single point of the defect in the perfect supercell, with a search for lower electronic states, in our DFT code, 2 runs (575 atoms): 54 to 94 s each on one H200.", "dielectric-dependent r²SCAN hybrid single point of the defect in the perfect supercell, with a search for lower electronic states, in our DFT code (575 atoms): 75 s on one H100.", "dielectric-dependent r²SCAN hybrid single point of the host alone in the perfect supercell, with a search for lower electronic states, in our DFT code (576 atoms): 62 s on one H200."]}